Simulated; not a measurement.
{"formula": "DyCuSb2", "space_group": "P4/nmm", "property": "orbital make-up of the electronic states", "method": {"name": "r²SCAN, with Löwdin's projections of the states", "program": "our DFT code", "known_error": "In our tests on 61 crystals, our DFT code and VASP agreed within 0.05 eV on a centre and 1 point on a share nine times in ten, but another choice of orbitals often changes a share by 10 to 60% of itself, and typically moves a centre by 0.1 eV, or by 0.3 for an early metal's d and 0.7 for a metal's p."}, "notes": ["Our DFT code projects the states on free atoms' orbitals, made orthogonal by Löwdin's method, and our own script averages over energy, so counts and shares are approximate.", "A shell's centre is the mean energy of the middle 80% of its filled states, over all its element's atoms, and its marks are the means around their 10% and 90% points. Its count includes its share of the bonds, so a formally empty shell has one too.", "Energies are from the Fermi level, and states are counted down to −12 eV, or −17 for Dy 5d, Sb 5s and Sb 5p. A shell may have gaps between its marks, so its centre is a mean and needn't be a level. Weight in a distant band can pull a mark far out, and the centre too.", "Densities of states are of both spins, and are converged to about 5%, except beside narrow peaks and in dips. Those at the Fermi level are averaged over about 0.1 eV, so beside a steep edge they take in its tail.", "The rest of the states lies in shells that aren't named, such as most elements' outer s, or in no orbital, as between the atoms. Most metals' empty p shells aren't projected on, so their neighbours' counts and shares take in part of that weight.", "The d shell of Dy is wide enough to take in part of the neighbours' states, so its weight in the filled states and at the Fermi level can be too high.", "These states are calculated without spin–orbit coupling, which would split Sb 5p.", "The remaining notes are on the crystal's structure and ground state.", "Dy is calculated as trivalent, with its 4f electrons held in the core, so their moment and levels are left out. Its PAW file is pslibrary's, regenerated with an added f projector that was set by agreement with VASP.", "The ground state's values with spin–orbit coupling are our DFT code's without it, plus the changes that VASP finds in r²SCAN, since our DFT code can't add it with our PAW files that hold 4f electrons in the core."], "structure": {"origin_choice": 2, "cell": {"a": 4.251, "c": 10.029}, "sites": [["Dy", "2c", 0.25, 0.25, 0.2518], ["Cu", "2a", 0.75, 0.25, 0], ["Sb", "2b", 0.75, 0.25, 0.5], ["Sb", "2c", 0.25, 0.25, 0.8415]], "relaxed_in": "r²SCAN", "starting_structure": "a calculated one from the Materials Project"}, "values": {"filled_shells": {"Dy 5d": {"electrons_per_atom": 2.3, "centre_eV": -2.92, "lower_mark_eV": null, "upper_mark_eV": -0.7}, "Cu 3d": {"electrons_per_atom": 9.8, "centre_eV": -3.25, "lower_mark_eV": -4.2, "upper_mark_eV": -2.1}, "Sb 5s": {"electrons_per_atom": 1.6, "centre_eV": -9.71, "lower_mark_eV": -11.5, "upper_mark_eV": -4.7}, "Sb 5p": {"electrons_per_atom": 3.6, "centre_eV": -3.27, "lower_mark_eV": -6.3, "upper_mark_eV": -0.9}}, "states_at_the_fermi_level_per_eV_per_atom": 0.3, "mean_states_per_eV_per_atom_in_ranges_from_the_fermi_level": {"−1.5 to 0 eV": 0.43, "−0.3 to 0 eV": 0.29, "0 to 0.3 eV": 0.21, "0 to 1.5 eV": 0.2}, "shares_at_the_fermi_level_percent": {"Sb 5p": 60, "Dy 5d": 21, "Cu 3d": 8, "Sb 5s": 5, "the rest": 6}, "states_at_the_fermi_level_per_eV_per_atom_of_its_element": {"Dy 5d": 0.25, "Cu 3d": 0.095, "Sb 5s": 0.029, "Sb 5p": 0.36}}, "ground_state": {"method": "r²SCAN", "program": "our DFT code", "energy_above_hull_meV_per_atom": 0, "magnetic_order_without_4f_moments": "none"}, "notes_on_the_results": {"notes": ["Part of Dy 5d lies far down, among the s bands, which pull its lower mark down to −8.5 eV, so that isn't given as a value.", "Within 1.5 eV of the Fermi level the density of states, per eV and atom and averaged over about 0.1 eV, is highest (0.62) at −0.95 eV. Within 1.5 eV of the Fermi level it is lowest (0.13) at +0.45 eV."]}, "run_times": {"this_property": ["Our DFT code, r²SCAN single point with density of states (8 atoms, 256 k-points, 1,792-point k-mesh for the density of states): 13 s on 16 vCPUs (AMD EPYC)."]}}